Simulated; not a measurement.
{"formula": "Sr2Ni4InSb3", "space_group": "P-4m2", "property": "Bader charges", "method": {"name": "r²SCAN, with Bader's analysis of the density", "program": "our DFT code", "known_error": "In our tests on over 100 crystals, our DFT code's and VASP's mean charges of an element differed by 0.01 e in the median, and by about 0.3 e at most, in perchlorates, where our DFT code's match a calculation with all the electrons."}, "notes": ["Sites are numbered by element in the order of the structure's list, and are given only where an element's atoms differ by 0.05 e or more.", "A Bader charge is not an oxidation state: in a salt it's usually smaller, and in an alloy it also counts how the atoms share the space.", "Our own script averages the atoms' charges, and gives any maximum of the density on a bond between two like atoms of a non-metal or metalloid to those atoms.", "Electrons between the atoms, as in an electride, count as an atom's unless the density has a maximum there.", "The values leave out spin–orbit coupling."], "values": {"mean_charges_e": {"Sr": 1.38, "Ni": -0.39, "In": 0.14, "Sb": -0.44}, "charges_of_unlike_sites_e": {"Ni1": -0.27, "Ni2": -0.26, "Ni3": -0.52, "Sb1": -0.38, "Sb2": -0.47}, "mean_basin_volumes_Å3": {"Sr": 18.4, "Ni": 16.6, "In": 21.6, "Sb": 26.7}}, "structure": {"cell": {"a": 4.447, "c": 10.356}, "sites": [["Sr", "2g", 0, 0.5, 0.2408], ["Ni", "1a", 0, 0, 0], ["Ni", "1b", 0.5, 0.5, 0], ["Ni", "2g", 0, 0.5, 0.6292], ["In", "1c", 0.5, 0.5, 0.5], ["Sb", "1d", 0, 0, 0.5], ["Sb", "2g", 0, 0.5, 0.8759]], "relaxed_in": "r²SCAN", "starting_structure": "a calculated one from the Alexandria database"}, "ground_state": {"method": "r²SCAN", "program": "our DFT code", "energy_above_hull_meV_per_atom": 37, "magnetic_order": "none"}, "run_times": {"this_property": ["Our DFT code, r²SCAN single point with Bader charges (10 atoms, 432 k-points): 51 s on 4 vCPUs (AMD EPYC)."]}}